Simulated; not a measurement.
{"formula": "RaZnO2", "space_group": "P3_121", "property": "relaxed structure and formation energy", "method": {"name": "r²SCAN", "program": "dft", "known_error": "On oxides and halides in our tests, it missed measured formation enthalpies by 0.07 eV per atom and volumes by 1% on average."}, "notes": ["A learned potential took the relaxation's first steps, and DFT finished it. No distortion of lower symmetry was looked for, except any that an order of spins or orbitals brings, so the crystal may be unstable against one.", "The values with spin–orbit coupling rest on a further run, with no atom moved. All the others leave it out.", "The hull is built from a list of measured and predicted phases of these elements, in the same method. Most of those were relaxed by a learned potential and then loosely by DFT, which in a few left the potential's cell as it was.", "The formation energy is relative to bcc Ra, hcp Zn and O₂ molecules.", "Nearly all the compounds of Ra from which the hull is built are copies of like elements' compounds, so a missing competing phase is likelier than usual.", "Radium has no stable isotope, so this crystal is radioactive.", "The gap of an oxide of Zn, Cd, In or tetravalent Sn in r²SCAN is often half the real one."], "values": {"formation_energy_eV_per_atom": -2.16, "energy_above_hull_meV_per_atom": 0, "cohesive_energy_eV_per_atom": 4.31, "band_gap_eV": 2.37, "gap_is_direct": false, "least_direct_gap_eV": 2.4, "density_g_per_cm3": 7.57, "volume_Å3_per_atom": 17.74, "magnetic_order": "none", "formation_energy_with_spin_orbit_eV_per_atom": -2.161, "band_gap_with_spin_orbit_eV": 2.37, "least_direct_gap_with_spin_orbit_eV": 2.4, "dimensions_of_bonding": 3, "is_polar": false, "nearest_neighbours_Å": {"Zn–O": 1.93, "Ra–O": 2.77}, "neighbours": {"Ra": "8 O at 2.77 to 3.26 Å and 2 Zn at 3.23 Å", "Zn": "4 O (2 at 1.93 and 2 at 2.05 Å) [ZnO₄ tetrahedron, angles 100 to 131°]", "O": "2 Zn at 1.93 and 2.05 Å (152° apart) and 4 Ra at 2.77 to 3.26 Å"}, "shortest_distances_of_other_pairs_Å": {"Zn–Zn": 3.86}, "lowest_mixture_of_other_formulas": [{"formula": "Ra2ZnO3", "space_group": "C2/c", "share_of_atoms": 0.75, "formation_energy_eV_per_atom": -2.312, "structure_is_by_analogy": true}, {"formula": "ZnO", "space_group": "P6_3mc", "share_of_atoms": 0.25, "formation_energy_eV_per_atom": -1.636, "structure_is_from": "the Materials Project"}], "energy_above_that_mixture_meV_per_atom": -17}, "structure": {"cell": {"a": 5.984, "c": 6.864}, "sites": [["Ra", "3a", 0.3461, 0, "1/3"], ["Zn", "3b", 0.4202, 0, "5/6"], ["O", "6c", 0.1409, 0.7108, 0.9649]], "relaxed_in": "r²SCAN", "before_relaxation": {"source": "a guess, made by putting other elements into another crystal's structure, with its cell estimated from like compounds, by learned potentials and a fit to DFT's volumes", "space_group": "P3_121", "cell": {"a": 6.022, "c": 6.878}, "sites": [["Ra", "3a", 0.3395, 0, "1/3"], ["Zn", "3b", 0.4099, 0, "5/6"], ["O", "6c", 0.1403, 0.7019, 0.9661]]}}, "notes_on_the_results": {"notes": ["Through its 8 O, Ra shares faces with 4 Ra and 2 Zn, edges with 2 Ra and 4 Zn, and corners with 8 Ra and 2 Zn. Through its 4 O, Zn shares faces with 2 Ra, edges with 4 Ra, and corners with 2 Ra and 4 Zn (Zn–O–Zn 152°).", "Another structure of this formula, one built by analogy with a form of SrZnO₂, in space group Cmcm, lies 19 meV per atom above the crystal.", "The relaxed crystal is itself among the listed phases, one built by analogy with a form of BaZnO₂.", "No moments survive from a start with parallel spins.", "The band gap is indirect, from a point near k = (0.01, 0, 0.15) to Γ. At their nearest, the two edges' k-points lie 0.14 Å⁻¹ apart. The least direct gap lies at Γ. Here k is in the reciprocal axes of the conventional cell."]}, "run_times": {"relaxation_and_ground_state": ["The learned potential PET-MAD, first guess at the structure, which DFT may not use (12 atoms): 12 s on 4 vCPUs (Intel Xeon).", "r²SCAN single point, 3 runs (12 atoms): from 13 s (36 k-points) to 62 s (4×4×4 k-mesh, spin-polarised) on 4 vCPUs (Intel Xeon), summing to 1.8 min.", "r²SCAN relaxation (12 atoms, 4×4×4 k-mesh, 8 steps): 2.2 min on 4 vCPUs (Intel Xeon).", "r²SCAN single point with band energies, 3 runs (12 atoms, 4×4×4 k-mesh): from 22 s (bands at 15 k-points) to 46 s (bands at 39 k-points) on 4 vCPUs (Intel Xeon), summing to 96 s.", "r²SCAN+SOC single point with band energies (12 atoms, 36 k-points, bands at 10 k-points): 41 s on 16 vCPUs (Intel Xeon).", "Together these used 34 vCPU-minutes."]}}